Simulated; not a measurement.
{"material": "amorphous SiO₂/largely crystalline HfO₂ with an oxide layer of 75% Sr and 25% Ga", "family": "dipole layers between amorphous silica and largely crystalline hafnia", "design": {"dopant": "Sr", "codopant": "Ga", "share": 25}, "added_cations_1e14_per_cm2": {"Ga": 1.81, "Sr": 5.44}, "method": "Learned potentials made this structure. NEP89 quenched the two films, and PET-MAD relaxed them, and then, with every mass set to 25 u, melted the middle of the stack at 5000 K, held it at 3200 K for 4.5 ps, cooled it to 1400 K in 9 ps and then to 100 K, and relaxed it. r²SCAN at 500 eV (PAW, Γ point, dipole correction) then relaxed it for up to 12 steps, towards 0.12 eV/Å. Atoms tagged 0 stayed where the potentials put them, and those tagged 2 moved as one body. The undoped stacks' and crystalline oxides' values were calculated beforehand in the DFT code, with the same PAW files. A threshold shift is the vacuum step of a blank, which is the same stack with a layer of HfO₂, less this stack's.", "check_against_measurements": "This method missed its check: for six elements, differences between mean shifts were 0.32 V off, where 0.25 was allowed and predicting no change gives 0.44. That supports a large change's direction, and not its size. The other quantities are unchecked. No measured shift was compared for Ga. Measured with Sr alone, in other stacks: the most negative of five caps of unknown dose (Kirsch et al., Applied Physics Letters, 2008), whose shifts were 0.25 to 0.6 V in size (Sivasubramani et al., VLSI Symposium 2007).", "limits": "There is no silicon channel, gate metal or fixed charge, and the layer was put at the interface by hand. The potentials have no explicit long-range electrostatics. PET-MAD's energies favour large dipoles more than r²SCAN's do, so it probably exaggerates differences between layers. The slab's free faces can set its gap. The melt's height is fixed by an assumed volume for each oxide, which the added thickness mostly repeats.", "note": "This is one small glass. Its step scatters from glass to glass by 0.6 to 1.2 V, depending on the layer, so only the mean of many is a prediction. A state's shares are as the DFT code divides it among the atoms, and another division would give other shares.", "zero_of_the_shifts": "The blank only adds HfO₂ to HfO₂, which should shift nothing, yet its vacuum step lies 0.26 ± 0.05 V from that of the stack with no layer, for an unknown cause. So the zero of these shifts is unsure by about that much, and those from the blank were mostly more negative than the measured ones.", "threshold_shift_of_all_cells_V": {"mean": -0.777, "standard_error": 0.074, "cells": 128, "mean_from_the_stack_with_no_layer": -0.512}, "r2SCAN": {"vacuum_step_hafnia_less_silica_eV": -1.271, "slab_gap_eV": 3.61, "highest_filled_state_shares": {"O": 0.94, "Si": 0.04, "Hf": 0.0, "Sr": 0.02, "Ga": 0.0}, "lowest_empty_state_shares": {"O": 0.4, "Si": 0.0, "Hf": 0.6, "Sr": 0.0, "Ga": 0.0}, "threshold_shift_V": -0.005, "largest_force_left_eV_per_angstrom": 0.364, "dopants": {"Ga": {"effective_coordination_number": 3.91, "oxygen_bond_angstrom": 1.839, "share_of_its_oxygens_on_Si": 0.5, "share_of_its_oxygens_on_Hf": 0.5}, "Sr": {"effective_coordination_number": 5.27, "oxygen_bond_angstrom": 2.561, "share_of_its_oxygens_on_Si": 0.47, "share_of_its_oxygens_on_Hf": 0.6}}, "Si_O_Si_bridges": 43, "oxygens_on_one_Si": 10, "O_O_bonds": 0}, "structure_from_the_learned_potentials": {"cell_angstrom": [10.5, 10.5, 29.0], "elements": "O O O O O O Si O Si Si Si O O O O O Si Si Si O O O O O O Si Si Si O O O Si O O O O Si O O O O Si O O O O Si Si O O Si Si O O Si O O O O O Si Si Si Si O O O Si O O O Si O O Hf O O Hf Hf Hf O O O Hf O O O O Hf O O O Hf O O Hf O O O O Hf O Hf O O Hf O O O O O O Hf Hf Hf O Hf Hf O O O Hf Hf O Hf O O O Hf O Hf O O O O O O O O Hf Hf O O Hf O O Sr Ga Sr Sr Sr O O O O Sr Sr Ga O O O", "tags": "01000110010010111010110110011101111010000110111101110000110000011010101022221112112112212212212122211122122221112211111112221112121121212122221111111111111111111", "positions_angstrom": [[2.609, 7.785, 8.215], [0.771, 5.096, 15.064], [5.663, 5.964, 8.432], [4.306, 8.141, 6.267], [8.296, 1.01, 6.104], [9.593, 6.669, 13.548], [6.834, 3.01, 12.899], [8.242, 5.737, 7.427], [5.286, 4.387, 8.366], [9.39, 3.957, 11.451], [10.488, 8.053, 6.381], [6.395, 3.799, 7.357], [3.186, 6.967, 16.808], [2.153, 3.563, 5.647], [5.386, 3.983, 9.919], [1.296, 9.43, 9.806], [0.278, 5.578, 13.628], [8.825, 5.439, 5.941], [1.312, 7.975, 9.138], [3.838, 4.085, 7.704], [4.14, 1.573, 9.406], [1.703, 6.023, 12.863], [0.274, 1.742, 5.937], [5.948, 4.338, 12.451], [5.165, 9.635, 12.909], [6.728, 1.001, 6.434], [0.624, 3.317, 6.181], [4.082, 8.526, 13.532], [7.764, 7.244, 9.561], [10.333, 0.466, 11.377], [6.477, 1.127, 8.062], [5.317, 0.523, 9.082], [10.327, 4.204, 12.744], [6.029, 0.103, 10.479], [3.892, 3.018, 11.738], [6.797, 8.0, 7.451], [0.883, 3.029, 9.184], [1.538, 8.068, 5.863], [9.853, 0.628, 8.131], [2.889, 5.972, 6.192], [6.051, 10.086, 6.01], [2.553, 6.724, 11.662], [1.289, 1.458, 9.217], [4.785, 4.361, 5.287], [2.431, 0.958, 11.322], [2.26, 3.507, 9.944], [3.123, 2.216, 10.538], [1.135, 0.393, 10.466], [9.567, 6.902, 5.643], [10.128, 3.327, 10.176], [6.236, 0.054, 12.126], [8.417, 6.896, 10.982], [9.976, 4.324, 5.611], [4.895, 9.647, 8.332], [7.15, 6.618, 8.244], [6.222, 2.207, 5.45], [3.843, 5.707, 11.393], [1.598, 6.891, 10.344], [7.487, 4.775, 5.178], [0.604, 3.731, 7.736], [3.409, 4.463, 6.17], [5.507, 8.925, 7.013], [6.265, 3.812, 5.736], [4.716, 4.353, 11.356], [3.219, 9.242, 14.764], [0.049, 7.833, 8.033], [9.598, 8.02, 11.114], [2.859, 7.511, 6.632], [8.694, 5.32, 10.969], [9.984, 9.557, 6.032], [6.105, 1.59, 12.685], [9.77, 0.587, 6.524], [8.943, 3.566, 21.808], [1.95, 8.817, 21.815], [7.193, 10.23, 22.293], [3.693, 1.171, 23.822], [1.482, 2.085, 18.24], [1.976, 8.856, 19.663], [2.115, 3.485, 19.558], [5.445, 2.318, 23.396], [4.275, 3.153, 15.67], [5.439, 4.494, 18.125], [3.698, 8.862, 23.773], [0.222, 0.636, 18.041], [0.644, 7.953, 16.083], [1.946, 6.095, 22.005], [7.196, 6.421, 23.817], [10.294, 0.324, 16.14], [7.194, 4.98, 22.292], [1.945, 3.567, 21.811], [8.514, 4.485, 17.861], [5.448, 3.564, 21.809], [3.694, 10.23, 22.297], [7.226, 9.744, 20.155], [8.944, 8.815, 21.811], [7.226, 6.064, 17.8], [0.196, 6.421, 23.82], [5.443, 0.843, 22.008], [7.195, 1.172, 23.818], [2.313, 4.771, 18.083], [6.056, 3.491, 16.157], [8.306, 7.228, 16.496], [8.944, 2.318, 23.393], [3.696, 3.613, 23.767], [3.682, 9.999, 20.198], [1.947, 7.566, 23.397], [1.945, 0.845, 22.007], [0.194, 1.173, 23.82], [3.697, 6.419, 23.818], [7.393, 7.404, 12.12], [2.045, 9.713, 17.753], [6.21, 5.474, 16.078], [0.195, 10.232, 22.296], [3.695, 4.98, 22.292], [9.17, 8.54, 19.74], [8.231, 6.999, 19.269], [5.452, 3.363, 19.782], [3.918, 6.003, 18.407], [5.669, 7.17, 18.534], [0.155, 4.26, 19.988], [7.034, 2.094, 19.891], [5.446, 7.567, 23.393], [1.945, 2.318, 23.395], [0.194, 8.863, 23.771], [5.284, 8.82, 19.658], [3.774, 4.791, 20.205], [7.165, 4.688, 20.202], [8.945, 0.842, 22.005], [9.457, 8.856, 16.117], [5.443, 8.815, 21.809], [7.305, 0.64, 18.531], [8.876, 9.673, 18.018], [5.446, 6.092, 22.003], [8.971, 9.366, 14.303], [7.192, 8.864, 23.768], [0.422, 7.634, 19.267], [7.195, 3.614, 23.77], [5.6, 10.056, 18.161], [0.192, 3.614, 23.767], [0.195, 4.982, 22.293], [8.946, 7.567, 23.396], [8.946, 6.094, 22.006], [0.287, 10.16, 20.039], [8.765, 3.529, 19.615], [3.1, 8.143, 12.226], [9.166, 1.762, 18.616], [8.646, 10.004, 9.71], [8.812, 8.544, 12.735], [3.268, 5.307, 14.938], [3.807, 1.118, 17.291], [7.092, 6.351, 14.193], [7.227, 3.253, 14.437], [4.755, 7.17, 14.031], [7.798, 10.161, 12.211], [3.469, 7.526, 19.638], [0.204, 5.778, 17.36], [9.624, 1.131, 13.594], [2.383, 8.515, 16.239], [3.833, 2.313, 19.401], [8.222, 2.93, 11.999], [6.404, 1.865, 17.239]]}, "structure_after_r2SCAN": {"cell_angstrom": [10.5, 10.5, 29.0], "elements": "O O O O O O Si O Si Si Si O O O O O Si Si Si O O O O O O Si Si Si O O O Si O O O O Si O O O O Si O O O O Si Si O O Si Si O O Si O O O O O Si Si Si Si O O O Si O O O Si O O Hf O O Hf Hf Hf O O O Hf O O O O Hf O O O Hf O O Hf O O O O Hf O Hf O O Hf O O O O O O Hf Hf Hf O Hf Hf O O O Hf Hf O Hf O O O Hf O Hf O O O O O O O O Hf Hf O O Hf O O Sr Ga Sr Sr Sr O O O O Sr Sr Ga O O O", "tags": "01000110010010111010110110011101111010000110111101110000110000011010101022221112112112212212212122211122122221112211111112221112121121212122221111111111111111111", "positions_angstrom": [[2.609, 7.785, 8.215], [1.193, 4.512, 14.931], [5.663, 5.964, 8.432], [4.306, 8.141, 6.267], [8.296, 1.01, 6.104], [9.978, 6.5, 13.989], [6.935, 2.79, 12.681], [8.242, 5.737, 7.427], [5.286, 4.387, 8.366], [9.428, 3.888, 11.393], [10.488, 8.053, 6.381], [6.395, 3.799, 7.357], [3.939, 6.394, 16.565], [2.153, 3.563, 5.647], [5.444, 3.927, 9.906], [1.342, 9.4, 9.835], [0.487, 5.268, 13.699], [8.825, 5.439, 5.941], [1.322, 7.95, 9.154], [3.838, 4.085, 7.704], [4.221, 1.52, 9.517], [1.799, 5.725, 12.748], [0.274, 1.742, 5.937], [6.019, 4.171, 12.487], [5.328, 9.404, 12.761], [6.728, 1.001, 6.434], [0.624, 3.317, 6.181], [4.3, 8.276, 13.427], [7.727, 7.194, 9.609], [10.364, 0.394, 11.423], [6.477, 1.127, 8.062], [5.364, 0.485, 9.087], [10.248, 4.024, 12.783], [6.16, -0.077, 10.384], [3.871, 3.056, 11.782], [6.797, 8.0, 7.451], [0.95, 2.985, 9.154], [1.538, 8.068, 5.863], [9.853, 0.628, 8.131], [2.889, 5.972, 6.192], [6.051, 10.086, 6.01], [2.604, 6.581, 11.634], [1.318, 1.402, 9.218], [4.785, 4.361, 5.287], [2.44, 0.957, 11.358], [2.337, 3.455, 9.89], [3.164, 2.2, 10.584], [1.162, 0.364, 10.495], [9.567, 6.902, 5.643], [10.236, 3.297, 10.155], [6.272, -0.032, 12.022], [8.499, 6.868, 10.983], [9.976, 4.324, 5.611], [4.895, 9.647, 8.332], [7.15, 6.618, 8.244], [6.222, 2.207, 5.45], [3.959, 5.669, 11.32], [1.634, 6.843, 10.337], [7.487, 4.775, 5.178], [0.604, 3.731, 7.736], [3.409, 4.463, 6.17], [5.507, 8.925, 7.013], [6.265, 3.812, 5.736], [4.813, 4.303, 11.356], [3.722, 9.014, 14.788], [0.049, 7.833, 8.033], [9.657, 8.028, 11.063], [2.859, 7.511, 6.632], [8.913, 5.339, 10.943], [9.984, 9.557, 6.032], [5.981, 1.51, 12.414], [9.77, 0.587, 6.524], [9.726, 2.928, 21.538], [2.734, 8.179, 21.545], [7.977, 9.592, 22.023], [4.477, 0.533, 23.552], [2.209, 1.456, 17.962], [2.732, 8.255, 19.444], [2.88, 2.846, 19.257], [6.228, 1.68, 23.126], [4.881, 2.728, 15.47], [6.214, 3.927, 17.846], [4.482, 8.224, 23.503], [0.968, -0.026, 17.726], [1.367, 7.315, 15.918], [2.73, 5.457, 21.735], [7.98, 5.783, 23.547], [11.035, -0.32, 15.827], [7.978, 4.342, 22.022], [2.729, 2.929, 21.54], [9.356, 3.865, 17.659], [6.232, 2.926, 21.539], [4.478, 9.592, 22.026], [7.996, 9.154, 19.849], [9.728, 8.177, 21.541], [8.001, 5.398, 17.698], [0.98, 5.783, 23.549], [6.227, 0.205, 21.737], [7.979, 0.534, 23.548], [3.069, 4.16, 17.812], [6.696, 2.971, 15.909], [8.951, 6.779, 16.51], [9.728, 1.68, 23.123], [4.48, 2.974, 23.497], [4.463, 9.388, 19.936], [2.731, 6.928, 23.127], [2.729, 0.206, 21.737], [0.978, 0.534, 23.55], [4.48, 5.781, 23.548], [7.589, 7.326, 12.232], [2.773, 9.14, 17.572], [7.229, 4.872, 15.809], [0.979, 9.594, 22.026], [4.479, 4.342, 22.021], [9.918, 7.967, 19.454], [9.008, 6.366, 19.151], [6.207, 2.758, 19.512], [4.66, 5.412, 18.158], [6.415, 6.573, 18.26], [0.939, 3.62, 19.724], [7.759, 1.464, 19.551], [6.23, 6.929, 23.123], [2.729, 1.68, 23.125], [0.978, 8.225, 23.501], [6.056, 8.234, 19.375], [4.548, 4.164, 19.929], [7.928, 4.058, 19.898], [9.729, 0.204, 21.735], [10.142, 8.174, 15.72], [6.227, 8.177, 21.538], [8.063, 0.039, 18.177], [9.665, 9.064, 17.697], [6.23, 5.454, 21.733], [9.08, 9.126, 14.282], [7.976, 8.225, 23.498], [1.19, 7.033, 19.05], [7.979, 2.976, 23.499], [6.336, 9.461, 17.856], [0.976, 2.976, 23.496], [0.978, 4.344, 22.022], [9.729, 6.929, 23.126], [9.73, 5.456, 21.735], [1.043, 9.547, 19.791], [9.554, 2.86, 19.357], [3.134, 7.983, 12.275], [9.928, 1.126, 18.339], [8.677, 10.021, 9.666], [8.839, 8.733, 12.581], [3.629, 4.707, 14.644], [4.5, 0.5, 16.905], [7.3, 6.704, 14.49], [7.647, 2.594, 14.106], [4.939, 6.879, 13.854], [7.859, 10.256, 12.228], [4.224, 6.919, 19.385], [0.923, 5.204, 17.283], [9.839, 1.066, 13.798], [3.053, 7.938, 16.112], [4.617, 1.712, 19.034], [8.162, 2.878, 11.606], [7.234, 1.267, 16.821]]}, "run_times": ["melt and quench of 2 cells with the learned potential PET-MAD, 64 runs (161 atoms): 2,079 to 7,228 s each on 4 vCPUs (AMD EPYC, Intel Xeon).", "r²SCAN relaxation, 128 runs (161 atoms): 100 to 903 s each on 16 vCPUs (AMD EPYC, Intel Xeon).", "HSE06 single point, 4 runs (161 atoms): 386 to 603 s each on 16 vCPUs (AMD EPYC)."]}